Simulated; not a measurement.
{"formula": "Cs2In2(Te4O10)(TeO3)2", "space_group": "P-1", "property": "relaxed structure and ground state", "method": {"name": "PBE0", "program": "dft", "in_general": "The crystal is relaxed with density functional theory in a plane-wave PAW code, using PBE0, a hybrid functional with a quarter of exact exchange, with spin. DFT starts from a learned potential's guess (PET-MAD or PET-OMat) where that lies near the starting structure, and from the starting structure too where the guess goes far. A few collinear magnetic orders are tried wherever a moment survives, and the relaxation keeps the starting symmetry unless such an order lowers it. All this is at 0 K, for perfectly ordered crystals, without zero-point energy, spin–orbit coupling, a Hubbard U or long-range dispersion forces. Here r²SCAN relaxes each crystal first and searches its magnetic orders. PBE0 then relaxes it again on a coarser k-mesh, and its energy is corrected to the usual mesh by the change that r²SCAN shows between the two. In HSE06, where we tested it, that leaves an error of about 2 meV per atom in an insulator, and up to 20 in a metal. Where both functionals give a crystal no moments and a gap of over 0.15 eV, and r²SCAN shows that the coarser mesh displaces its structure, that is corrected in the same way."}, "notes": ["Its formula, as written here, counts as 2 formula units."], "values": {"volume_Å3_per_atom": 18.87, "density_g_per_cm3": 5.14, "formation_energy_eV_per_atom": -1.266, "band_gap_eV": 5.17, "least_direct_gap_eV": 5.24, "magnetic_order": "none"}, "structure": {"cell": {"a": 5.834, "b": 7.976, "c": 11.334, "alpha": 78.6, "beta": 89.71, "gamma": 71.92}, "sites": [["Cs", "2i", 0.1646, 0.6174, 0.336], ["In", "1a", 0, 0, 0], ["In", "1f", 0.5, 0, 0.5], ["Te", "2i", 0.0589, 0.8349, 0.6497], ["Te", "2i", 0.2107, 0.5275, 0.9195], ["Te", "2i", 0.4865, 0.0242, 0.1633], ["O", "2i", 0.1093, 0.4749, 0.1006], ["O", "2i", 0.1835, 0.2206, 0.4243], ["O", "2i", 0.1598, 0.7677, 0.9199], ["O", "2i", 0.2167, 0.5942, 0.7337], ["O", "2i", 0.2486, 0.1205, 0.9026], ["O", "2i", 0.2727, 0.8969, 0.1486], ["O", "2i", 0.2626, 0.8331, 0.5231], ["O", "2i", 0.4095, 0.067, 0.6748]], "relaxed_in": "PBE0", "starting_structure": "a measured one from the Crystallography Open Database", "before_relaxation": {"space_group": "P-1", "cell": {"a": 5.808, "b": 7.746, "c": 11.288, "alpha": 79.55, "beta": 89.42, "gamma": 69.38}, "sites": [["Cs", "2i", 0.1813, 0.61, 0.3391], ["In", "1a", 0, 0, 0], ["In", "1f", 0.5, 0, 0.5], ["Te", "2i", 0.0766, 0.8259, 0.6523], ["Te", "2i", 0.2215, 0.5085, 0.9205], ["Te", "2i", 0.4861, 0.0241, 0.1659], ["O", "2i", 0.1107, 0.465, 0.1026], ["O", "2i", 0.1648, 0.2218, 0.4293], ["O", "2i", 0.184, 0.7561, 0.9228], ["O", "2i", 0.2338, 0.5731, 0.7342], ["O", "2i", 0.2395, 0.1287, 0.9023], ["O", "2i", 0.2743, 0.8955, 0.1481], ["O", "2i", 0.2936, 0.8137, 0.5306], ["O", "2i", 0.4068, 0.0767, 0.6727]]}}, "measured": ["Measured at 298 K: a = 5.808 Å, b = 7.746 Å, c = 11.288 Å, α = 79.55°, β = 89.42° and γ = 69.38° (Bae et al., Inorganic Chemistry, 2014; COD 4341257). The relaxed volume is 5.1% larger. In the measured cell, the relaxed fractional coordinates put every atom within 0.20 Å of its measured place."], "notes_on_the_results": {"notes": ["Relaxed Cs₂In₂(Te₄O₁₀)(TeO₃)₂ (its formula unit is taken as CsInTe₃O₈): space group P-1, 26 atoms in the primitive cell, 18.87 Å³ per atom, 5.14 g/cm³", "Neighbours: Cs has 9 O at 2.98 to 3.64 Å [2 more O at 4.03 to 4.12 Å]. In1 and In2 have 6 O at 2.15 to 2.18 Å [InO₆ octahedron, angles 86 to 94°]. Te1 and Te3 have 3 O at 1.86 to 1.90 Å [TeO₃ trigonal pyramid]. Te2 has 4 O at 1.85 to 2.13 Å. O1 has 2 Te at 1.89 and 2.13 Å (103° apart) and 1 Cs at 3.15 Å. O2 has 1 Te at 1.86 Å, 1 In at 2.15 Å (Te–O–In 117°) and 2 Cs at 3.09 and 3.59 Å. O3 has 1 Te at 1.85 Å and 1 In at 2.17 Å (Te–O–In 149°). O4 has 2 Te at 1.90 and 2.07 Å (120° apart) and 2 Cs at 3.36 and 3.64 Å. O5, O7 and O8 have 1 Te at 1.86 to 1.87 Å, 1 In at 2.16 to 2.18 Å (Te–O–In 120 to 139°) and 1 Cs at 3.14 to 3.50 Å. O6 has 1 Te at 1.86 Å, 1 In at 2.17 Å (Te–O–In 119°) and 1 Cs at 2.98 Å.", "Formation energy: −1.266 eV per atom, from bcc Cs (space group Im-3m), tetragonal In (space group I4/mmm), trigonal Te (space group P3_121) and O₂ molecules.", "Magnetism: no moments.", "r²SCAN had relaxed the crystal to 18.42 Å³ per atom.", "Band gap (PBE0): 5.17 eV, indirect, from a point near k = (0.21, 0.55, 0.45) to a point near k = (0.5, 0.23, 0.22). The least direct gap is 5.24 eV, at a point near k = (0.54, 0.34, 0.39). On this structure r²SCAN's gap is 3.61 eV, and its least direct gap is 3.67 eV. Here k is in the reciprocal axes of the conventional cell."]}, "run_times": {"this_calculation": ["The learned potential PET-MAD, first guess at the structure, which DFT may not use (26 atoms): 19 s on 4 vCPUs (Intel Xeon).", "r²SCAN single point, 3 runs (26 atoms): from 10 s (24 k-points, spin-polarised) to 32 s (100 k-points) on 16 vCPUs, summing to 56 s.", "r²SCAN single point (26 atoms, 8 k-points): 8 s on 4 vCPUs (AMD EPYC).", "r²SCAN relaxation (26 atoms, 24 k-points, 7 steps): 12 s on 16 vCPUs (AMD EPYC).", "PBE0 relaxation (26 atoms, 8 k-points, 10 steps): 88 s on 16 vCPUs (AMD EPYC).", "r²SCAN single point with band energies, 3 runs (26 atoms, 24 k-points): from 16 s (bands at 30 k-points) to 24 s (bands at 39 k-points) on 16 vCPUs, summing to 57 s.", "PBE0 single point with band energies (26 atoms, 18 k-points, bands at 3 k-points): 34 s on 16 vCPUs (AMD EPYC).", "Together these used 68 vCPU-minutes."]}}